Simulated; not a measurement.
{"formula": "BaCoF4", "space_group": "Cc", "property": "magnetic ordering temperature, exchange couplings and magnons", "method": {"name": "r²SCAN+U (U = 2.3 eV on Co) fit to collinear orders' energies, with a classical Monte Carlo", "program": "The DFT code and UppASD 6.0.2", "known_error": "On oxides and fluorides with a U it was mostly too low, and came within a quarter of the measured ordering temperature for 7 of 9 in our first test but only 1 of 11 in a second, where it gave 0.1 to 2 times the measured one, and it was far too high for a ferromagnetic iodide."}, "notes": ["The couplings are from the energies of collinear orders, with the relaxed crystal held. 16 runs were made, in cells of up to 48 atoms. The k-meshes have 12 to 24 points.", "The Curie–Weiss temperature is much rougher than an ordering temperature, and can have the wrong sign where couplings compete.", "A coupling's neighbours are the number of such pairs that an atom of its first site has, on average.", "With the same couplings, quantum spins S would have mean-field and Curie–Weiss temperatures (S + 1)/S times as large as these classical ones.", "With a U the couplings and magnons may still be too strong. Classical spins order too low, which can hide that in the temperature.", "The remaining notes are on the crystal's structure and ground state.", "In our tests on five chlorides and bromides, the gap in r²SCAN with a U was up to 1.5 eV too narrow. We have tested no fluoride, whose gap may be several eV too narrow.", "r²SCAN+U can choose the wrong magnetic order, or give one to a crystal that really has none.", "With a U, an order of the d orbitals can distort a crystal far more than it really does."], "caution": "Some of these results are doubtful; see the notes after them.", "values": {"neel_temperature_K": 33, "mean_field_temperature_K": 83, "curie_weiss_temperature_K": -85, "model_keeps_the_order": true, "magnon_bandwidth_meV": 14, "fastest_magnon_speed_km_per_s": 7.2, "mean_spins_with_what_they_induce_μB": {"Co": 3.0}, "chief_couplings": [{"pair": "Co–Co", "distance_Å": 3.9, "neighbours": 2, "spins": "opposed", "J_meV": -4.05}, {"pair": "Co–Co", "distance_Å": 4.2, "neighbours": 2, "spins": "opposed", "J_meV": -6.78}, {"pair": "Co–Co", "distance_Å": 5.72, "neighbours": 2, "spins": "parallel", "J_meV": -0.15}]}, "measured": ["The measured magnetic order is antiferromagnetic, collinear, on a single crystal, at low temperature (quoted by Borisov et al., ACS Applied Materials & Interfaces, 2016).", "The measured Néel temperature is 69.6 K, on a single crystal (quoted by Borisov et al., ACS Applied Materials & Interfaces, 2016).", "A real order can be non-collinear, or repeat over a longer distance than any of the few arrangements that are calculated.", "Measured on BaCoF4 (Cmc21): Néel temperature 69.6 K (neutron diffraction).", "Measured on BaCoF4 (Cmc21): Néel temperature 70 K.", "Measured on BaCoF4 (BaMnF4 type, Cmc21): Néel temperature 70 K (approximate, neutron diffraction)."], "structure": {"cell": {"a": 4.199, "b": 14.545, "c": 5.872, "beta": 90.09}, "sites": [["Ba", "4a", 0, 0.1463, 0], ["Co", "4a", 0.0032, 0.412, 0.9576], ["F", "4a", 0, 0.3335, 0.2348], ["F", "4a", 0.0028, 0.0781, 0.4491], ["F", "4a", 0.0071, 0.4714, 0.6395], ["F", "4a", 0.4976, 0.2004, 0.2587]], "relaxed_in": "r²SCAN+U (U = 2.3 eV on Co)", "starting_structure": "a measured one from the Crystallography Open Database"}, "ground_state": {"method": "r²SCAN+U", "program": "dft", "energy_above_hull_meV_per_atom": 1, "magnetic_order": "antiferromagnetic"}, "notes_on_the_results": {"notes": ["They are fitted to E = −Σ J e·e over pairs of unit vectors, so a positive J favours parallel spins. There are 8 couplings, out to 5.9 Å, which take in those of longer bonds. Of the couplings, 2 are too small to tell from none, and taken as none. The fit has no separate term for 3 bonds within that reach. The fit misses the energies by 0.03 meV per spin, where those energies span 22 meV per spin.", "All of one atom's couplings add up to: Co +21.4 meV. In such a sum each counts as positive where it favours this order. In the model, parallel spins lie 22 meV per spin above this order, with the structure held.", "In the model this order is stable against every small turn, so no spiral, canting or other order lies lower.", "Its layers or chains are hardly coupled, or their couplings cancel, and a lone layer or chain of such spins never quite orders. So the Monte Carlo's figure is only an estimate: the temperature at which the order spreads across the finite sample that was simulated, or across one of its layers. Whether and where the real crystal orders would depend on its anisotropy and on quantum fluctuations, which are left out.", "The magnons are from linear spin-wave theory without anisotropy. The long waves' speed in the slowest direction couldn't be settled.", "The remaining notes are on the crystal's structure and ground state.", "The crystal's structure is within 0.1 Å of space group Cmc2_1.", "The crystal's relaxation began in space group Cmc2_1 with 12 atoms in the primitive cell, and didn't keep that symmetry."]}, "run_times": {"this_property": ["r²SCAN+U single point, 16 runs (spin-polarised): from 24 s (24 atoms, 24 k-points) to 2.7 min (48 atoms, 12 k-points) on 16 vCPUs, summing to 22 min.", "UppASD, classical Heisenberg Monte Carlo temperature scan with the model's ground state and spin waves (4 spins and 12 couplings per cell, supercells of some thousands of spins): 62 s on 16 vCPUs (AMD EPYC).", "Together these used 6.0 vCPU-hours."]}}